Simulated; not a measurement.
{"formula": "ZnAs", "space_group": "P-1", "property": "phonon spectrum", "method": {"name": "harmonic phonons by finite displacements in r²SCAN", "program": "The DFT code for the forces and phonopy 4.13 for the interpolation, with our own scripts for the force constants and sums", "known_error": "In our tests on crystals that r²SCAN makes metals without moments, the entropy at 298 K was typically 2% from the measured one and at worst 13% too low (13 crystals), the highest optical frequency at Γ, without any longitudinal shift, typically 4% and at worst 14% (14), and the zone's boundary wasn't tested."}, "notes": ["The force constants are from frozen waves at 8 distinct wavevectors, on a superlattice that is at least 8 Å across. The softest waves were calculated again with more k-points.", "The electrons are smeared by 0.15 eV, which weakens any anomaly that comes from the Fermi surface.", "On a superlattice under 10 Å across the displacements may be off by 5% or more, since it has few of the long waves on which they rest.", "The sums over the modes are given whether or not the crystal survives to each temperature, and leave out anharmonicity, thermal expansion and the electrons' part.", "The k-points can move a metal's low modes far: in our tests a denser mesh raised one by half in one metal, and made a large imaginary one real in another.", "An instability that the Fermi surface causes between the calculated wavevectors could be missed, as could a weak one to a uniform strain.", "The Debye temperature is that of a Debye spectrum with the same mean frequency, and can lie far from the usual one, which rests on the sound waves.", "The dispersion's lines are in the reciprocal axes of the conventional cell, and run from Γ up to the wave that doubles the primitive cell. A point with * is interpolated, which is least sure for the lowest branches, and can make a real mode imaginary. On a superlattice under 10 Å across, a low mode with * can be off by half or more, as one was in our test of HfVGe.", "Wavevectors q are in the reciprocal axes of the conventional cell."], "caution": "Some of these results are doubtful; see the notes after them.", "structure": {"cell": {"a": 4.184, "b": 4.19, "c": 5.823, "alpha": 107.08, "beta": 91.12, "gamma": 119.58}, "sites": [["Zn", "2i", 0.2217, 0.0644, 0.2072], ["As", "2i", 0.0949, 0.5572, 0.72]], "relaxed_in": "r²SCAN", "starting_structure": "a calculated one from the Alexandria database"}, "values": {"has_imaginary_modes": false, "highest_frequency_cm-1": 257, "optical_frequencies_at_gamma_cm-1": [42, 84, 95, 97, 201, 221, 242, 245, 256], "frequencies_at_zone_boundary_cm-1": {"q = (0, 0, 1/2)": [27, 40, 44, 61, 84, 102, 127, 201, 224, 233, 241, 257], "q = (0, 1/2, 0)": [45, 64, 75, 84, 97, 164, 186, 190, 211, 231, 232, 243], "q = (1/2, 1/2, 0)": [48, 56, 68, 70, 84, 164, 178, 198, 204, 228, 241, 255], "q = (1/2, 0, 0)": [49, 55, 61, 84, 91, 169, 186, 187, 215, 230, 230, 246], "q = (0, 1/2, 1/2)": [50, 52, 72, 73, 102, 173, 176, 199, 212, 228, 230, 246], "q = (1/2, 1/2, 1/2)": [51, 58, 60, 89, 90, 168, 177, 201, 203, 223, 243, 251], "q = (1/2, 0, 1/2)": [51, 69, 80, 86, 91, 169, 173, 201, 214, 229, 231, 250]}, "dispersion_cm-1": {"(ζ, 0, 0)": {"ζ = 0": [0, 0, 0, 42, 84, 95, 97, 201, 221, 242, 245, 256], "ζ = 1/8*": [19, 20, 59, 63, 84, 91, 103, 199, 222, 240, 245, 254], "ζ = 1/4*": [36, 39, 69, 84, 92, 116, 124, 196, 224, 237, 243, 250], "ζ = 3/8*": [46, 54, 60, 84, 92, 154, 162, 191, 224, 230, 236, 247], "ζ = 1/2": [49, 55, 61, 84, 91, 169, 186, 187, 215, 230, 230, 246]}, "(0, ζ, 0)": {"ζ = 0": [0, 0, 0, 42, 84, 95, 97, 201, 221, 242, 245, 256], "ζ = 1/8*": [18, 26, 53, 59, 83, 98, 106, 199, 222, 240, 245, 254], "ζ = 1/4*": [33, 48, 64, 84, 94, 117, 131, 196, 223, 234, 244, 249], "ζ = 3/8*": [42, 61, 70, 86, 96, 149, 166, 192, 221, 229, 239, 244], "ζ = 1/2": [45, 64, 75, 84, 97, 164, 186, 190, 211, 231, 232, 243]}, "(0, 0, ζ)": {"ζ = 0": [0, 0, 0, 42, 84, 95, 97, 201, 221, 242, 245, 256], "ζ = 1/8*": [9, 13, 29, 43, 84, 97, 100, 201, 221, 241, 245, 255], "ζ = 1/4*": [18, 26, 42, 52, 82, 102, 108, 202, 222, 238, 244, 256], "ζ = 3/8*": [24, 37, 42, 61, 82, 103, 121, 202, 223, 235, 242, 256], "ζ = 1/2": [27, 40, 44, 61, 84, 102, 127, 201, 224, 233, 241, 257]}}, "density_of_states": {"bin_width_cm-1": 20, "percent_of_modes": [0, 3, 11, 13, 13, 5, 3, 4, 6, 7, 8, 13, 15]}, "mean_frequency_cm-1": 148, "mean_frequency_by_element_cm-1": {"Zn": 133, "As": 164}, "debye_temperature_of_the_mean_frequency_K": 284, "widest_gap_cm-1": 0, "zero_point_energy_meV_per_atom": 27.5, "vibrational_free_energy_meV_per_atom": {"50 K": 27, "100 K": 21, "200 K": -2, "298 K": -36, "600 K": -185, "1000 K": -441}, "vibrational_entropy_J_per_K_mol_atoms": {"50 K": 5.8, "100 K": 14.9, "200 K": 28.8, "298 K": 38.0, "600 K": 54.9, "1000 K": 67.6}, "isochoric_heat_capacity_J_per_K_mol_atoms": {"50 K": 9.3, "100 K": 17.0, "200 K": 22.3, "298 K": 23.7, "600 K": 24.6, "1000 K": 24.8}, "isochoric_specific_heat_at_298_K_J_per_g_K": 0.338, "mean_on_site_force_constant_N_per_m": {"Zn": 88, "As": 142}, "rms_displacement_along_one_axis_at_298_K_Å": {"Zn": 0.136, "As": 0.111}, "rms_displacement_along_one_axis_at_0_K_Å": {"Zn": 0.053, "As": 0.044}, "rms_displacement_by_axis_at_298_K_Å": {"Zn": {"a": 0.12, "b": 0.116, "c": 0.158}, "As": {"a": 0.112, "b": 0.107, "c": 0.111}}}, "ground_state": {"method": "r²SCAN", "program": "dft", "energy_above_hull_meV_per_atom": 46, "magnetic_order": "none"}, "notes_on_the_results": {"notes": ["The zone's boundary is listed only where a wave doubles the cell. The softest mode there has 52% of its kinetic energy on As and 48% on Zn.", "The spectrum has no gap wider than 6 cm⁻¹.", "It's calculated as a metal, without LO–TO splitting, so if the real crystal has a gap, the top of each band of modes may be too low.", "The remaining notes are on the crystal's structure and ground state.", "Another structure of this formula, a measured one (COD 4340532) in space group Pbca, lies 22 meV per atom below the crystal."]}, "run_times": {"this_property": ["r²SCAN single point, 62 runs: from 14 s (4 atoms, 1,792 k-points) to 3.2 min (8 atoms, 1,944 k-points) on 16 vCPUs, summing to 58 min.", "phonopy, phonon spectrum and thermal properties from given force constants (4 atoms): 1 s on 4 vCPUs (AMD EPYC).", "phonopy, phonon density of states from given force constants (4 atoms): 1 s on 4 vCPUs (AMD EPYC).", "phonopy, phonon dispersion from given force constants (4 atoms): 1 s on 4 vCPUs (AMD EPYC).", "Together these used 15 vCPU-hours."]}}